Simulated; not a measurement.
{"series": "on several surfaces: SiH(NMe₂)₃ binds at X–H and loses H as H₂", "what_changes": "the surface", "about": "These values are gathered from the members' own records, and the series may have further members that aren't given here. A pair of members is compared in the methods that have both. The methods disagree on it if two put it in opposite orders, each by more than any stated margin, and it's otherwise too close to tell if one is within that margin. Signs are counted likewise. A percentage is null where the mean size is within the margin. Agreement between methods doesn't show that they're right.", "quantities": [{"quantity": "the barrier from the lowest earlier minimum on the surface to the saddle, in eV", "methods_and_checks": ["Plane-wave PAW DFT on slabs in the DFT code, with no zero-point terms. A learned potential proposed the structures, r²SCAN+rVV10 converged them, and any other method is a single point on those. This sort of step missed our check against measurements. Against 4 measured apparent activation energies, of silanes with silica's OH and of water with Al–CH₃, with zero-point terms added, r²SCAN+rVV10 was off by 0.27 eV on average (31% of their mean size), and too low in 2. On the same structures the error was 0.26 eV (30%) in HSE06-D3(BJ), 0.28 eV (33%) in rev-vdW-DF2, 0.48 eV (56%) in RPBE. Of 5 differences over 0.3 eV between those cases, r²SCAN+rVV10 had the right sign in 3, and was off by 0.45 eV (55%) on average. One reference was measured in supercritical CO₂, and one is our slope through two measured rates. No barrier of a metal precursor, or on a nitride, was checked. As a rough test of energies, one molecule's ligand exchanges in r²SCAN+rVV10 released this share of a whole cycle's measured heat, which includes the film's condensation: 72% for Al₂O₃. RPBE has no dispersion term, so can put a state that dispersion binds, as it does a large adsorbed molecule, far too high. The methods' agreement is therefore also counted without it. A value “on a cluster” is a hybrid's on the slab, corrected to the named method on a cluster that is cut from it, and so isn't independent of that hybrid's."], "members": [{"member": "α-cristobalite SiO₂(101) with 4.9 single silanols per nm²", "r²SCAN+rVV10": 1.78, "CCSD(T) on a cluster": 2.01, "HSE06-D3(BJ)": 1.9, "rev-vdW-DF2": 1.74, "RPBE": 1.82, "ωB97M-V": 1.95}, {"member": "β-Si₃N₄(0001) with 6.0 NH₂ and 6.0 NH per nm²", "r²SCAN+rVV10": 2.04, "CCSD(T) on a cluster": 2.25, "HSE06-D3(BJ)": 1.97, "rev-vdW-DF2": 2.04, "RPBE": 2.58, "ωB97M-V": 2.21}], "agreement": {"margin": 0.03, "all methods but CCSD(T) on a cluster and RPBE": {"on_each_member's_sign": {"agree": 2, "disagree": 0}, "on_each_pair's_order": {"agree": 1, "disagree": 0}}, "all methods": {"on_each_member's_sign": {"agree": 2, "disagree": 0}, "on_each_pair's_order": {"agree": 1, "disagree": 0}}, "HSE06-D3(BJ) against r²SCAN+rVV10": {"on_each_member's_sign": {"agree": 2, "disagree": 0}, "on_each_pair's_order": {"agree": 1, "disagree": 0}, "mean_difference": 0.025, "mean_absolute_difference_as_percent_of_the_mean_size": 5.0, "mean_absolute_difference_in_changes_between_members_as_percent_of_their_mean_size": 73.1}, "rev-vdW-DF2 against r²SCAN+rVV10": {"on_each_member's_sign": {"agree": 2, "disagree": 0}, "on_each_pair's_order": {"agree": 1, "disagree": 0}, "mean_difference": -0.02, "mean_absolute_difference_as_percent_of_the_mean_size": 1.0, "mean_absolute_difference_in_changes_between_members_as_percent_of_their_mean_size": 15.4}, "ωB97M-V against r²SCAN+rVV10": {"on_each_member's_sign": {"agree": 2, "disagree": 0}, "on_each_pair's_order": {"agree": 1, "disagree": 0}, "mean_difference": 0.17, "mean_absolute_difference_as_percent_of_the_mean_size": 8.9, "mean_absolute_difference_in_changes_between_members_as_percent_of_their_mean_size": 0.0}, "CCSD(T) on a cluster against r²SCAN+rVV10": {"on_each_member's_sign": {"agree": 2, "disagree": 0}, "on_each_pair's_order": {"agree": 1, "disagree": 0}, "mean_difference": 0.22, "mean_absolute_difference_as_percent_of_the_mean_size": 11.5, "mean_absolute_difference_in_changes_between_members_as_percent_of_their_mean_size": 7.7}, "RPBE against r²SCAN+rVV10": {"on_each_member's_sign": {"agree": 2, "disagree": 0}, "on_each_pair's_order": {"agree": 1, "disagree": 0}, "mean_difference": 0.29, "mean_absolute_difference_as_percent_of_the_mean_size": 15.2, "mean_absolute_difference_in_changes_between_members_as_percent_of_their_mean_size": 192.3}}}, {"quantity": "the largest rise on the whole way from the reactants to the products, any desorption included, in eV", "methods_and_checks": ["Plane-wave PAW DFT on slabs in the DFT code, with no zero-point terms. A learned potential proposed the structures, r²SCAN+rVV10 converged them, and any other method is a single point on those. This sort of step missed our check against measurements. Against 4 measured apparent activation energies, of silanes with silica's OH and of water with Al–CH₃, with zero-point terms added, r²SCAN+rVV10 was off by 0.27 eV on average (31% of their mean size), and too low in 2. On the same structures the error was 0.26 eV (30%) in HSE06-D3(BJ), 0.28 eV (33%) in rev-vdW-DF2, 0.48 eV (56%) in RPBE. Of 5 differences over 0.3 eV between those cases, r²SCAN+rVV10 had the right sign in 3, and was off by 0.45 eV (55%) on average. One reference was measured in supercritical CO₂, and one is our slope through two measured rates. No barrier of a metal precursor, or on a nitride, was checked. As a rough test of energies, one molecule's ligand exchanges in r²SCAN+rVV10 released this share of a whole cycle's measured heat, which includes the film's condensation: 72% for Al₂O₃. RPBE has no dispersion term, so can put a state that dispersion binds, as it does a large adsorbed molecule, far too high. The methods' agreement is therefore also counted without it. A value “on a cluster” is a hybrid's on the slab, corrected to the named method on a cluster that is cut from it, and so isn't independent of that hybrid's."], "members": [{"member": "α-cristobalite SiO₂(101) with 4.9 single silanols per nm²", "r²SCAN+rVV10": 1.78, "CCSD(T) on a cluster": 2.01, "HSE06-D3(BJ)": 1.9, "rev-vdW-DF2": 1.74, "RPBE": 2.13, "ωB97M-V": 1.95}, {"member": "β-Si₃N₄(0001) with 6.0 NH₂ and 6.0 NH per nm²", "r²SCAN+rVV10": 2.04, "CCSD(T) on a cluster": 2.25, "HSE06-D3(BJ)": 1.97, "rev-vdW-DF2": 2.04, "RPBE": 3.06, "ωB97M-V": 2.21}], "agreement": {"margin": 0.03, "all methods but CCSD(T) on a cluster and RPBE": {"on_each_member's_sign": {"agree": 2, "disagree": 0}, "on_each_pair's_order": {"agree": 1, "disagree": 0}}, "all methods": {"on_each_member's_sign": {"agree": 2, "disagree": 0}, "on_each_pair's_order": {"agree": 1, "disagree": 0}}, "HSE06-D3(BJ) against r²SCAN+rVV10": {"on_each_member's_sign": {"agree": 2, "disagree": 0}, "on_each_pair's_order": {"agree": 1, "disagree": 0}, "mean_difference": 0.025, "mean_absolute_difference_as_percent_of_the_mean_size": 5.0, "mean_absolute_difference_in_changes_between_members_as_percent_of_their_mean_size": 73.1}, "rev-vdW-DF2 against r²SCAN+rVV10": {"on_each_member's_sign": {"agree": 2, "disagree": 0}, "on_each_pair's_order": {"agree": 1, "disagree": 0}, "mean_difference": -0.02, "mean_absolute_difference_as_percent_of_the_mean_size": 1.0, "mean_absolute_difference_in_changes_between_members_as_percent_of_their_mean_size": 15.4}, "ωB97M-V against r²SCAN+rVV10": {"on_each_member's_sign": {"agree": 2, "disagree": 0}, "on_each_pair's_order": {"agree": 1, "disagree": 0}, "mean_difference": 0.17, "mean_absolute_difference_as_percent_of_the_mean_size": 8.9, "mean_absolute_difference_in_changes_between_members_as_percent_of_their_mean_size": 0.0}, "CCSD(T) on a cluster against r²SCAN+rVV10": {"on_each_member's_sign": {"agree": 2, "disagree": 0}, "on_each_pair's_order": {"agree": 1, "disagree": 0}, "mean_difference": 0.22, "mean_absolute_difference_as_percent_of_the_mean_size": 11.5, "mean_absolute_difference_in_changes_between_members_as_percent_of_their_mean_size": 7.7}, "RPBE against r²SCAN+rVV10": {"on_each_member's_sign": {"agree": 2, "disagree": 0}, "on_each_pair's_order": {"agree": 1, "disagree": 0}, "mean_difference": 0.685, "mean_absolute_difference_as_percent_of_the_mean_size": 35.9, "mean_absolute_difference_in_changes_between_members_as_percent_of_their_mean_size": 257.7}}}, {"quantity": "the saddle's energy from the gas, in eV", "methods_and_checks": ["Plane-wave PAW DFT on slabs in the DFT code, with no zero-point terms. A learned potential proposed the structures, r²SCAN+rVV10 converged them, and any other method is a single point on those. This sort of step missed our check against measurements. Against 4 measured apparent activation energies, of silanes with silica's OH and of water with Al–CH₃, with zero-point terms added, r²SCAN+rVV10 was off by 0.27 eV on average (31% of their mean size), and too low in 2. On the same structures the error was 0.26 eV (30%) in HSE06-D3(BJ), 0.28 eV (33%) in rev-vdW-DF2, 0.48 eV (56%) in RPBE. Of 5 differences over 0.3 eV between those cases, r²SCAN+rVV10 had the right sign in 3, and was off by 0.45 eV (55%) on average. One reference was measured in supercritical CO₂, and one is our slope through two measured rates. No barrier of a metal precursor, or on a nitride, was checked. As a rough test of energies, one molecule's ligand exchanges in r²SCAN+rVV10 released this share of a whole cycle's measured heat, which includes the film's condensation: 72% for Al₂O₃. RPBE has no dispersion term, so can put a state that dispersion binds, as it does a large adsorbed molecule, far too high. The methods' agreement is therefore also counted without it. A value “on a cluster” is a hybrid's on the slab, corrected to the named method on a cluster that is cut from it, and so isn't independent of that hybrid's."], "members": [{"member": "α-cristobalite SiO₂(101) with 4.9 single silanols per nm²", "r²SCAN+rVV10": 0.79, "CCSD(T) on a cluster": 1.02, "HSE06-D3(BJ)": 0.89, "rev-vdW-DF2": 0.85, "RPBE": 2.13, "ωB97M-V": 0.97}, {"member": "β-Si₃N₄(0001) with 6.0 NH₂ and 6.0 NH per nm²", "r²SCAN+rVV10": 1.33, "CCSD(T) on a cluster": 1.49, "HSE06-D3(BJ)": 1.26, "rev-vdW-DF2": 1.46, "RPBE": 3.06, "ωB97M-V": 1.46}], "agreement": {"margin": 0.03, "all methods but CCSD(T) on a cluster and RPBE": {"on_each_member's_sign": {"agree": 2, "disagree": 0}, "on_each_pair's_order": {"agree": 1, "disagree": 0}}, "all methods": {"on_each_member's_sign": {"agree": 2, "disagree": 0}, "on_each_pair's_order": {"agree": 1, "disagree": 0}}, "HSE06-D3(BJ) against r²SCAN+rVV10": {"on_each_member's_sign": {"agree": 2, "disagree": 0}, "on_each_pair's_order": {"agree": 1, "disagree": 0}, "mean_difference": 0.015, "mean_absolute_difference_as_percent_of_the_mean_size": 8.0, "mean_absolute_difference_in_changes_between_members_as_percent_of_their_mean_size": 31.5}, "rev-vdW-DF2 against r²SCAN+rVV10": {"on_each_member's_sign": {"agree": 2, "disagree": 0}, "on_each_pair's_order": {"agree": 1, "disagree": 0}, "mean_difference": 0.095, "mean_absolute_difference_as_percent_of_the_mean_size": 9.0, "mean_absolute_difference_in_changes_between_members_as_percent_of_their_mean_size": 13.0}, "ωB97M-V against r²SCAN+rVV10": {"on_each_member's_sign": {"agree": 2, "disagree": 0}, "on_each_pair's_order": {"agree": 1, "disagree": 0}, "mean_difference": 0.155, "mean_absolute_difference_as_percent_of_the_mean_size": 14.6, "mean_absolute_difference_in_changes_between_members_as_percent_of_their_mean_size": 9.3}, "CCSD(T) on a cluster against r²SCAN+rVV10": {"on_each_member's_sign": {"agree": 2, "disagree": 0}, "on_each_pair's_order": {"agree": 1, "disagree": 0}, "mean_difference": 0.195, "mean_absolute_difference_as_percent_of_the_mean_size": 18.4, "mean_absolute_difference_in_changes_between_members_as_percent_of_their_mean_size": 13.0}, "RPBE against r²SCAN+rVV10": {"on_each_member's_sign": {"agree": 2, "disagree": 0}, "on_each_pair's_order": {"agree": 1, "disagree": 0}, "mean_difference": 1.53, "mean_absolute_difference_as_percent_of_the_mean_size": 144.8, "mean_absolute_difference_in_changes_between_members_as_percent_of_their_mean_size": 72.2}}}, {"quantity": "the adsorption energy, in eV", "methods_and_checks": ["Plane-wave PAW DFT on slabs in the DFT code, with no zero-point terms. A learned potential proposed the structures, r²SCAN+rVV10 converged them, and any other method is a single point on those. This sort of step missed our check against measurements. Against 4 measured apparent activation energies, of silanes with silica's OH and of water with Al–CH₃, with zero-point terms added, r²SCAN+rVV10 was off by 0.27 eV on average (31% of their mean size), and too low in 2. On the same structures the error was 0.26 eV (30%) in HSE06-D3(BJ), 0.28 eV (33%) in rev-vdW-DF2, 0.48 eV (56%) in RPBE. Of 5 differences over 0.3 eV between those cases, r²SCAN+rVV10 had the right sign in 3, and was off by 0.45 eV (55%) on average. One reference was measured in supercritical CO₂, and one is our slope through two measured rates. No barrier of a metal precursor, or on a nitride, was checked. As a rough test of energies, one molecule's ligand exchanges in r²SCAN+rVV10 released this share of a whole cycle's measured heat, which includes the film's condensation: 72% for Al₂O₃. RPBE has no dispersion term, so can put a state that dispersion binds, as it does a large adsorbed molecule, far too high. The methods' agreement is therefore also counted without it. A value “on a cluster” is a hybrid's on the slab, corrected to the named method on a cluster that is cut from it, and so isn't independent of that hybrid's."], "members": [{"member": "α-cristobalite SiO₂(101) with 4.9 single silanols per nm²", "r²SCAN+rVV10": -0.99, "CCSD(T) on a cluster": -0.99, "HSE06-D3(BJ)": -1.01, "rev-vdW-DF2": -0.89, "RPBE": 0.31, "ωB97M-V": -0.98}, {"member": "β-Si₃N₄(0001) with 6.0 NH₂ and 6.0 NH per nm²", "r²SCAN+rVV10": -0.71, "CCSD(T) on a cluster": -0.76, "HSE06-D3(BJ)": -0.71, "rev-vdW-DF2": -0.58, "RPBE": 0.62, "ωB97M-V": -0.75}], "agreement": {"margin": 0.03, "all methods but CCSD(T) on a cluster and RPBE": {"on_each_member's_sign": {"agree": 2, "disagree": 0}, "on_each_pair's_order": {"agree": 1, "disagree": 0}}, "all methods": {"on_each_member's_sign": {"agree": 0, "disagree": 2}, "on_each_pair's_order": {"agree": 1, "disagree": 0}}, "HSE06-D3(BJ) against r²SCAN+rVV10": {"on_each_member's_sign": {"agree": 2, "disagree": 0}, "on_each_pair's_order": {"agree": 1, "disagree": 0}, "mean_difference": -0.01, "mean_absolute_difference_as_percent_of_the_mean_size": 1.2, "mean_absolute_difference_in_changes_between_members_as_percent_of_their_mean_size": 7.1}, "rev-vdW-DF2 against r²SCAN+rVV10": {"on_each_member's_sign": {"agree": 2, "disagree": 0}, "on_each_pair's_order": {"agree": 1, "disagree": 0}, "mean_difference": 0.115, "mean_absolute_difference_as_percent_of_the_mean_size": 13.5, "mean_absolute_difference_in_changes_between_members_as_percent_of_their_mean_size": 10.7}, "ωB97M-V against r²SCAN+rVV10": {"on_each_member's_sign": {"agree": 2, "disagree": 0}, "on_each_pair's_order": {"agree": 1, "disagree": 0}, "mean_difference": -0.015, "mean_absolute_difference_as_percent_of_the_mean_size": 2.9, "mean_absolute_difference_in_changes_between_members_as_percent_of_their_mean_size": 17.9}, "CCSD(T) on a cluster against r²SCAN+rVV10": {"on_each_member's_sign": {"agree": 2, "disagree": 0}, "on_each_pair's_order": {"agree": 1, "disagree": 0}, "mean_difference": -0.025, "mean_absolute_difference_as_percent_of_the_mean_size": 2.9, "mean_absolute_difference_in_changes_between_members_as_percent_of_their_mean_size": 17.9}, "RPBE against r²SCAN+rVV10": {"on_each_member's_sign": {"agree": 0, "disagree": 2}, "on_each_pair's_order": {"agree": 1, "disagree": 0}, "mean_difference": 1.31, "mean_absolute_difference_as_percent_of_the_mean_size": 154.7, "mean_absolute_difference_in_changes_between_members_as_percent_of_their_mean_size": 10.7}}}, {"quantity": "the reaction energy, in eV", "methods_and_checks": ["Plane-wave PAW DFT on slabs in the DFT code, with no zero-point terms. A learned potential proposed the structures, r²SCAN+rVV10 converged them, and any other method is a single point on those. This sort of step missed our check against measurements. Against 4 measured apparent activation energies, of silanes with silica's OH and of water with Al–CH₃, with zero-point terms added, r²SCAN+rVV10 was off by 0.27 eV on average (31% of their mean size), and too low in 2. On the same structures the error was 0.26 eV (30%) in HSE06-D3(BJ), 0.28 eV (33%) in rev-vdW-DF2, 0.48 eV (56%) in RPBE. Of 5 differences over 0.3 eV between those cases, r²SCAN+rVV10 had the right sign in 3, and was off by 0.45 eV (55%) on average. One reference was measured in supercritical CO₂, and one is our slope through two measured rates. No barrier of a metal precursor, or on a nitride, was checked. As a rough test of energies, one molecule's ligand exchanges in r²SCAN+rVV10 released this share of a whole cycle's measured heat, which includes the film's condensation: 72% for Al₂O₃. RPBE has no dispersion term, so can put a state that dispersion binds, as it does a large adsorbed molecule, far too high. The methods' agreement is therefore also counted without it. A value “on a cluster” is a hybrid's on the slab, corrected to the named method on a cluster that is cut from it, and so isn't independent of that hybrid's."], "members": [{"member": "α-cristobalite SiO₂(101) with 4.9 single silanols per nm²", "r²SCAN+rVV10": -1.91, "CCSD(T) on a cluster": -1.91, "HSE06-D3(BJ)": -1.82, "rev-vdW-DF2": -1.75, "RPBE": -0.55, "ωB97M-V": -1.88}, {"member": "β-Si₃N₄(0001) with 6.0 NH₂ and 6.0 NH per nm²", "r²SCAN+rVV10": -0.71, "CCSD(T) on a cluster": -0.81, "HSE06-D3(BJ)": -0.75, "rev-vdW-DF2": -0.57, "RPBE": 0.89, "ωB97M-V": -0.78}], "agreement": {"margin": 0.03, "all methods but CCSD(T) on a cluster and RPBE": {"on_each_member's_sign": {"agree": 2, "disagree": 0}, "on_each_pair's_order": {"agree": 1, "disagree": 0}}, "all methods": {"on_each_member's_sign": {"agree": 1, "disagree": 1}, "on_each_pair's_order": {"agree": 1, "disagree": 0}}, "HSE06-D3(BJ) against r²SCAN+rVV10": {"on_each_member's_sign": {"agree": 2, "disagree": 0}, "on_each_pair's_order": {"agree": 1, "disagree": 0}, "mean_difference": 0.025, "mean_absolute_difference_as_percent_of_the_mean_size": 5.0, "mean_absolute_difference_in_changes_between_members_as_percent_of_their_mean_size": 10.8}, "rev-vdW-DF2 against r²SCAN+rVV10": {"on_each_member's_sign": {"agree": 2, "disagree": 0}, "on_each_pair's_order": {"agree": 1, "disagree": 0}, "mean_difference": 0.15, "mean_absolute_difference_as_percent_of_the_mean_size": 11.5, "mean_absolute_difference_in_changes_between_members_as_percent_of_their_mean_size": 1.7}, "ωB97M-V against r²SCAN+rVV10": {"on_each_member's_sign": {"agree": 2, "disagree": 0}, "on_each_pair's_order": {"agree": 1, "disagree": 0}, "mean_difference": -0.02, "mean_absolute_difference_as_percent_of_the_mean_size": 3.8, "mean_absolute_difference_in_changes_between_members_as_percent_of_their_mean_size": 8.3}, "CCSD(T) on a cluster against r²SCAN+rVV10": {"on_each_member's_sign": {"agree": 2, "disagree": 0}, "on_each_pair's_order": {"agree": 1, "disagree": 0}, "mean_difference": -0.05, "mean_absolute_difference_as_percent_of_the_mean_size": 3.8, "mean_absolute_difference_in_changes_between_members_as_percent_of_their_mean_size": 8.3}, "RPBE against r²SCAN+rVV10": {"on_each_member's_sign": {"agree": 1, "disagree": 1}, "on_each_pair's_order": {"agree": 1, "disagree": 0}, "mean_difference": 1.48, "mean_absolute_difference_as_percent_of_the_mean_size": 113.0, "mean_absolute_difference_in_changes_between_members_as_percent_of_their_mean_size": 20.0}}}]}